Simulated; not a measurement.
{"formula": "MnP2O8", "space_group": "C2/c", "property": "electronic permittivity and Born charges", "method": {"name": "HSE06 perturbation theory, with the ions held, on the structure from r²SCAN+U (U = 1.7 eV on Mn), in its magnetic order and averaged over that order's domains", "program": "dft", "known_error": "In our tests of HSE06 on 15 magnetic insulators, beside four in which it gave no value or didn't finish, the electronic permittivity was typically 6% from the measured one, and no crystal's mean error was much over 10%, except in two compounds of Eu, whose values were 20 and 51% too high."}, "notes": ["The indices and the reflectance, at normal incidence, hold well below the gap and above the vibrations, and the polarisability is by Clausius and Mossotti's relation. A single permittivity is a mean over directions, and the single index and the reflectance follow from the mean electronic permittivity. The principal indices are listed lowest first, and the birefringence is their spread.", "Tensors have x along a and y in the plane of a and b, and a Born tensor is that of the atom at its site's listed position, with a row for each direction of the field. An element's sites are numbered in the structure's order.", "The structure's stability wasn't tested in HSE06.", "The remaining notes are on the crystal's structure and ground state.", "In our tests on oxides, the gap in r²SCAN with a U missed measured ones by 0.5 eV on average, and was about as often too wide as too narrow.", "r²SCAN+U can choose the wrong magnetic order, or give one to a crystal that really has none."], "values": {"electronic_permittivity": 3.45, "refractive_index": 1.86, "principal_refractive_indices": [1.752, 1.848, 1.968], "birefringence": 0.215, "reflectance_below_the_gap": 0.09, "electronic_polarisability_Å3_per_formula_unit": 14.6, "electronic_permittivity_tensor": [[3.8, 0, 0.22], [0, 3.42, 0], [0.22, 0, 3.14]], "born_charges_e": [{"site": "Mn", "mean": 4.72, "tensor": [[5.64, -0.1, 0.08], [0.41, 5.26, 0.52], [-0.01, -0.35, 3.27]]}, {"site": "P", "mean": 4.63, "tensor": [[5.1, -0.65, 0.2], [0.47, 4.7, 1.34], [-0.13, -1.05, 4.08]]}, {"site": "O1", "mean": -1.93, "tensor": [[-1.76, -1.01, 0.43], [-1.14, -2.62, 0.59], [0.61, 0.95, -1.4]]}, {"site": "O2", "mean": -0.96, "tensor": [[-0.58, 0.07, -0.22], [0.13, -0.62, 0.06], [0.13, -0.43, -1.68]]}, {"site": "O3", "mean": -2.03, "tensor": [[-1.74, -1.28, 0.74], [-1.19, -3.06, 1.42], [0.45, 0.68, -1.3]]}, {"site": "O4", "mean": -2.07, "tensor": [[-3.84, 0.28, -1.19], [-0.23, -1.03, -0.24], [-1.06, 0.12, -1.35]]}]}, "structure": {"cell": {"a": 8.866, "b": 4.782, "c": 13.484, "beta": 107.4}, "sites": [["Mn", "4a", 0, 0, 0], ["P", "8f", 0.126, 0.4638, 0.3907], ["O", "8f", 0.0275, 0.2004, 0.3862], ["O", "8f", 0.0865, 0.4229, 0.7725], ["O", "8f", 0.0929, 0.3147, 0.9608], ["O", "8f", 0.2, 0.1099, 0.5863]], "relaxed_in": "r²SCAN+U (U = 1.7 eV on Mn)", "starting_structure": "a calculated one from the Alexandria database"}, "ground_state": {"method": "r²SCAN+U", "program": "dft", "energy_above_hull_meV_per_atom": 128, "magnetic_order": "antiferromagnetic"}, "run_times": {"this_property": ["HSE06 single point (44 atoms, 12 k-points, spin-polarised): 2.4 min on 16 vCPUs (Intel Xeon).", "HSE06 DFPT permittivity and Born charges with their ground state (44 atoms, 12 k-points, further k-points of its own for the field's response, spin-polarised): 20 min on 32 vCPUs (Intel Xeon).", "Together these used 11 vCPU-hours."]}}